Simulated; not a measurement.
{"formula": "Sr", "space_group": "Fm-3m", "property": "the elastic constants, and the bulk, shear and Young's moduli", "method": {"name": "small strains, starting from the crystal as relaxed in OFR2", "program": "VASP 6.6.1", "run_in": "OFR2", "as_run": ["VASP strained the relaxed crystal, in OFR2."], "in_general": "The cell is strained slightly along each independent direction, its atoms are relaxed, and the elastic constants are read from the stresses, in the ground state's own method and magnetic order. The moduli are Hill's means for a dense polycrystal at 0 K. They say how a perfect crystal gives at first, and nothing of when it yields or breaks. Our DFT code, VASP or ABINIT gives the forces and stresses, and our own scripts fit the constants to them. Outside our DFT code they also relax the atoms, and they correct VASP's stress for its cutoff."}, "notes": ["VASP strained the relaxed crystal, in OFR2."], "caution": "Some of these results are doubtful; see the notes after them.", "structure": {"cell": {"a": 6.01}, "sites": [["Sr", "4a", 0, 0, 0]], "relaxed_in": "OFR2", "starting_structure": "a measured one from the Crystallography Open Database"}, "values": {"bulk_modulus_in_GPa": 13, "shear_modulus_in_GPa": 6, "Young's_modulus_in_GPa": 15}, "notes_on_the_results": {"notes": ["Elastic constants in GPa (atoms relaxed under strains of about 2%): C₁₁ = 15.9, C₁₂ = 11.0, C₄₄ = 9.7.", "A polycrystal, by Hill's mean: bulk modulus 12.6 GPa, shear modulus 5.6 GPa, Young's modulus 14.6 GPa, Poisson's ratio 0.31. The crystal is so anisotropic that the mean is only a rough guide, since Reuss's and Voigt's bounds put the shear modulus between 4.4 and 6.8 GPa."]}, "run_times": {"this_calculation": ["The learned potential PET-OMat, finite-difference Hessian to precondition DFT's relaxation, 2 runs (1 atom): 2 s each on 4 vCPUs (AMD EPYC).", "VASP, OFR2 relaxation in a fixed cell for the elastic constants, 2 runs (1 atom, 19×19×19 k-mesh, 1 step): 5.6 to 7.0 min each on 16 vCPUs.", "Together these used 3.4 vCPU-hours."]}}